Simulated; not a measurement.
{"material": "amorphous SiO₂/largely crystalline HfO₂ with an oxide layer of 75% P and 25% Li", "family": "dipole layers between amorphous silica and largely crystalline hafnia", "design": {"dopant": "Li", "codopant": "P", "share": 75}, "added_cations_1e14_per_cm2": {"Li": 1.81, "P": 5.44}, "method": "Learned potentials made this structure. NEP89 quenched the two films, and PET-MAD relaxed them, and then, with every mass set to 25 u, melted the middle of the stack at 5000 K, held it at 3200 K for 4.5 ps, cooled it to 1400 K in 9 ps and then to 100 K, and relaxed it. r²SCAN at 500 eV (PAW, Γ point, dipole correction) then relaxed it for up to 12 steps, towards 0.12 eV/Å. Atoms tagged 0 stayed where the potentials put them, and those tagged 2 moved as one body. The undoped stacks' and crystalline oxides' values were calculated beforehand in the DFT code, with the same PAW files. A threshold shift is the vacuum step of a blank, which is the same stack with a layer of HfO₂, less this stack's. In trials with P alone, no chain of bonds joined the silica to the hafnia in 3 of 16 cells. The shift of such a cell is that of two separate faces with the oxide between them, and not of a bonded gate stack.", "check_against_measurements": "This method missed its check: for six elements, differences between mean shifts were 0.32 V off, where 0.25 was allowed and predicting no change gives 0.44. That supports a large change's direction, and not its size. The other quantities are unchecked. No measured shift was compared for Li. No measured shift was compared for P.", "limits": "There is no silicon channel, gate metal or fixed charge, and the layer was put at the interface by hand. The potentials have no explicit long-range electrostatics. PET-MAD's energies favour large dipoles more than r²SCAN's do, so it probably exaggerates differences between layers. The slab's free faces can set its gap. The melt's height is fixed by an assumed volume for each oxide, which the added thickness mostly repeats.", "note": "This is one small glass. Its step scatters from glass to glass by 0.6 to 1.2 V, depending on the layer, so only the mean of many is a prediction. A state's shares are as the DFT code divides it among the atoms, and another division would give other shares.", "zero_of_the_shifts": "The blank only adds HfO₂ to HfO₂, which should shift nothing, yet its vacuum step lies 0.26 ± 0.05 V from that of the stack with no layer, for an unknown cause. So the zero of these shifts is unsure by about that much, and those from the blank were mostly more negative than the measured ones.", "threshold_shift_of_all_cells_V": {"mean": -0.681, "standard_error": 0.123, "cells": 127, "mean_from_the_stack_with_no_layer": -0.417}, "r2SCAN": {"vacuum_step_hafnia_less_silica_eV": -2.443, "slab_gap_eV": 2.882, "highest_filled_state_shares": {"Si": 0.04, "O": 0.96, "Hf": 0.0, "P": 0.0, "Li": 0.0}, "lowest_empty_state_shares": {"Si": 0.0, "O": 0.38, "Hf": 0.59, "P": 0.03, "Li": 0.01}, "threshold_shift_V": 1.047, "largest_force_left_eV_per_angstrom": 0.069, "dopants": {"Li": {"effective_coordination_number": 3.13, "oxygen_bond_angstrom": 2.047, "share_of_its_oxygens_on_Si": 0.29, "share_of_its_oxygens_on_Hf": 0.43}, "P": {"effective_coordination_number": 3.92, "oxygen_bond_angstrom": 1.537, "share_of_its_oxygens_on_Si": 0.09, "share_of_its_oxygens_on_Hf": 0.78}}, "Si_O_Si_bridges": 47, "oxygens_on_one_Si": 3, "O_O_bonds": 0}, "structure_from_the_learned_potentials": {"cell_angstrom": [10.5, 10.5, 30.0], "elements": "Si O O Si O O O O O O O O O O Si O O O O Si O Si O Si O O O Si O O Si O Si Si O O O O O Si O O Si Si Si Si Si O O O O O O Si Si O O O Si Si Si Si O O O O O O Si Si O O O O Hf O O Hf Hf O O Hf O O O O O Hf Hf O O Hf Hf O O Hf O O O O O Hf O O O Hf Hf Hf O O Hf O O O Hf O O O O O O O O Hf O Hf Hf Hf Hf O O O O O O O O Hf Hf Hf Hf O O O O O O O O P Li O O O P O O P O O P P Li P O O O O", "tags": "100111110011010010000000101011011001100100010100000110010011110011111001221221222221111112221121211121212221121212221122112211212111221212221111111111111111111111111111", "positions_angstrom": [[5.414, 5.099, 10.114], [6.033, 1.217, 6.505], [3.886, 8.082, 8.821], [3.018, 3.874, 11.79], [1.449, 0.777, 12.561], [0.717, 6.297, 12.093], [9.705, 0.677, 10.335], [6.735, 4.27, 10.609], [4.447, 2.524, 8.232], [1.002, 2.716, 5.468], [3.444, 2.491, 12.471], [7.954, 2.125, 11.629], [8.086, 0.843, 8.191], [1.578, 7.741, 9.99], [3.244, 1.565, 8.761], [6.092, 9.52, 8.037], [1.442, 3.891, 11.463], [9.304, 9.105, 8.24], [6.905, 5.936, 6.234], [1.547, 9.244, 6.072], [5.449, 5.414, 8.484], [9.769, 4.477, 8.701], [0.288, 3.91, 7.601], [2.596, 6.413, 6.195], [6.731, 0.258, 12.473], [10.462, 9.365, 5.793], [7.829, 9.828, 10.449], [6.982, 0.121, 7.207], [3.153, 4.812, 13.137], [4.011, 4.336, 10.582], [2.14, 1.703, 6.083], [9.255, 4.412, 11.797], [4.711, 7.116, 12.366], [4.805, 9.402, 9.008], [7.857, 9.764, 6.139], [8.901, 3.352, 9.447], [3.129, 7.409, 12.126], [8.753, 5.523, 8.011], [1.642, 5.239, 5.597], [2.872, 1.108, 11.888], [5.622, 3.816, 6.332], [9.032, 7.354, 6.176], [8.516, 5.862, 6.447], [8.334, 0.475, 11.581], [4.952, 2.414, 6.681], [0.393, 10.11, 13.004], [9.152, 8.893, 6.605], [4.192, 6.049, 6.176], [2.104, 0.169, 5.531], [2.278, 7.878, 5.49], [9.487, 4.816, 5.586], [2.752, 1.556, 10.302], [0.813, 8.844, 12.114], [5.515, 5.344, 6.848], [2.284, 7.912, 8.572], [5.286, 9.48, 10.503], [2.138, 6.531, 7.75], [2.01, 1.713, 7.719], [8.849, 10.334, 9.254], [1.596, 7.572, 11.593], [0.222, 4.964, 11.334], [8.177, 3.525, 10.888], [3.814, 0.082, 8.599], [1.738, 9.137, 7.676], [0.12, 5.321, 9.771], [9.348, 0.047, 12.82], [5.363, 6.451, 11.035], [3.992, 0.045, 12.348], [5.46, 9.874, 12.044], [0.465, 4.179, 6.011], [3.65, 2.209, 5.734], [5.468, 8.451, 12.832], [7.352, 10.204, 24.465], [2.104, 3.193, 24.483], [7.389, 8.391, 20.442], [2.104, 10.198, 24.471], [4.548, 6.69, 24.532], [4.702, 6.744, 19.437], [5.977, 3.193, 22.991], [9.792, 3.197, 24.529], [7.352, 3.2, 24.459], [0.732, 10.198, 22.999], [9.793, 6.7, 24.523], [7.271, 1.616, 15.536], [10.234, 7.785, 16.855], [2.6, 0.238, 19.697], [6.679, 3.314, 20.448], [1.892, 5.07, 16.467], [5.502, 3.519, 18.833], [2.104, 6.7, 24.481], [4.548, 3.188, 24.527], [0.734, 3.199, 23.008], [2.046, 5.033, 20.38], [5.013, 6.164, 13.706], [10.117, 4.948, 22.713], [1.072, 9.06, 16.33], [2.14, 8.446, 22.519], [8.86, 7.306, 19.858], [1.285, 8.42, 18.664], [9.375, 1.388, 20.103], [7.388, 8.447, 22.514], [2.239, 8.716, 20.373], [10.115, 8.449, 22.707], [1.668, 3.066, 16.258], [2.143, 4.95, 22.526], [8.646, 8.448, 24.096], [3.396, 1.44, 24.104], [0.857, 1.385, 20.294], [3.22, 6.738, 20.693], [7.39, 4.956, 22.51], [7.454, 1.367, 20.107], [4.547, 10.19, 24.529], [1.224, 5.311, 18.359], [9.793, 10.198, 24.522], [8.643, 1.448, 24.093], [7.387, 1.449, 22.507], [5.227, 1.558, 19.194], [6.188, 6.803, 20.846], [10.116, 1.451, 22.709], [4.86, 1.441, 22.708], [8.768, 3.432, 16.372], [1.281, 2.294, 18.528], [4.866, 4.944, 22.716], [3.396, 8.44, 24.105], [1.031, 3.326, 20.905], [6.787, 6.548, 16.787], [8.644, 4.948, 24.096], [10.4, 6.952, 18.691], [5.978, 10.194, 22.997], [3.898, 4.525, 19.506], [0.653, 9.61, 14.537], [0.779, 6.606, 20.692], [2.14, 1.453, 22.519], [4.864, 8.442, 22.714], [6.402, 7.969, 18.501], [7.354, 6.699, 24.475], [4.142, 8.744, 19.452], [0.734, 6.699, 23.004], [5.983, 6.694, 23.002], [3.399, 4.941, 24.109], [4.145, 0.088, 18.446], [6.517, 10.202, 20.855], [3.262, 1.428, 17.189], [6.049, 5.529, 18.347], [0.689, 9.98, 20.977], [5.036, 7.397, 16.044], [7.612, 2.052, 18.1], [7.95, 5.602, 15.395], [3.269, 9.075, 16.812], [4.386, 4.78, 14.119], [6.497, 1.957, 13.706], [5.854, 10.124, 17.292], [3.448, 6.608, 17.711], [5.369, 3.687, 13.991], [3.599, 7.586, 16.525], [8.809, 5.643, 17.632], [6.206, 3.54, 16.845], [7.384, 2.551, 16.664], [3.717, 4.881, 15.522], [7.604, 8.434, 16.522], [9.055, 4.963, 16.255], [6.994, 9.23, 17.674], [7.545, 5.121, 20.691], [1.772, 1.818, 17.163], [10.478, 5.137, 15.742], [7.935, 9.82, 18.731], [0.962, 0.578, 16.783], [2.338, 7.189, 15.68]]}, "structure_after_r2SCAN": {"cell_angstrom": [10.5, 10.5, 30.0], "elements": "Si O O Si O O O O O O O O O O Si O O O O Si O Si O Si O O O Si O O Si O Si Si O O O O O Si O O Si Si Si Si Si O O O O O O Si Si O O O Si Si Si Si O O O O O O Si Si O O O O Hf O O Hf Hf O O Hf O O O O O Hf Hf O O Hf Hf O O Hf O O O O O Hf O O O Hf Hf Hf O O Hf O O O Hf O O O O O O O O Hf O Hf Hf Hf Hf O O O O O O O O Hf Hf Hf Hf O O O O O O O O P Li O O O P O O P O O P P Li P O O O O", "tags": "100111110011010010000000101011011001100100010100000110010011110011111001221221222221111112221121211121212221121212221122112211212111221212221111111111111111111111111111", "positions_angstrom": [[5.467, 5.218, 10.121], [6.033, 1.217, 6.505], [3.886, 8.082, 8.821], [3.081, 4.077, 11.934], [1.446, 1.021, 12.399], [0.689, 6.457, 12.083], [9.71, 0.728, 10.297], [6.763, 4.368, 10.652], [4.447, 2.524, 8.232], [1.002, 2.716, 5.468], [3.504, 2.651, 12.514], [8.025, 2.226, 11.673], [8.086, 0.843, 8.191], [1.568, 7.812, 9.992], [3.244, 1.565, 8.761], [6.092, 9.52, 8.037], [1.512, 4.087, 11.598], [9.304, 9.105, 8.24], [6.905, 5.936, 6.234], [1.547, 9.244, 6.072], [5.449, 5.414, 8.484], [9.769, 4.477, 8.701], [0.288, 3.91, 7.601], [2.596, 6.413, 6.195], [6.759, 0.392, 12.446], [10.462, 9.365, 5.793], [7.844, 9.873, 10.464], [6.982, 0.121, 7.207], [3.238, 4.954, 13.344], [4.072, 4.553, 10.733], [2.14, 1.703, 6.083], [9.282, 4.526, 11.807], [4.808, 7.264, 12.248], [4.805, 9.402, 9.008], [7.857, 9.764, 6.139], [8.895, 3.38, 9.473], [3.195, 7.43, 12.066], [8.753, 5.523, 8.011], [1.642, 5.239, 5.597], [2.931, 1.299, 11.869], [5.622, 3.816, 6.332], [9.032, 7.354, 6.176], [8.516, 5.862, 6.447], [8.365, 0.561, 11.548], [4.952, 2.414, 6.681], [0.468, 10.331, 12.895], [9.152, 8.893, 6.605], [4.192, 6.049, 6.176], [2.104, 0.169, 5.531], [2.278, 7.878, 5.49], [9.487, 4.816, 5.586], [2.833, 1.703, 10.296], [0.992, 8.996, 12.176], [5.515, 5.344, 6.848], [2.284, 7.912, 8.572], [5.272, 9.58, 10.503], [2.138, 6.531, 7.75], [2.01, 1.713, 7.719], [8.854, 10.342, 9.245], [1.645, 7.676, 11.59], [0.249, 5.085, 11.348], [8.207, 3.627, 10.914], [3.814, 0.082, 8.599], [1.738, 9.137, 7.676], [0.153, 5.312, 9.763], [9.388, 0.119, 12.772], [5.49, 6.654, 10.909], [4.01, 0.202, 12.352], [5.472, 10.029, 12.025], [0.465, 4.179, 6.011], [3.65, 2.209, 5.734], [5.481, 8.607, 12.809], [7.866, 11.213, 24.244], [2.618, 4.202, 24.261], [7.86, 9.393, 20.204], [2.618, 11.206, 24.249], [5.061, 7.699, 24.31], [5.174, 7.745, 19.201], [6.49, 4.202, 22.769], [10.305, 4.206, 24.307], [7.865, 4.209, 24.237], [1.245, 11.207, 22.777], [10.307, 7.709, 24.301], [7.771, 2.411, 15.413], [10.561, 8.659, 16.792], [3.057, 1.22, 19.468], [7.126, 4.306, 20.225], [2.243, 5.871, 16.262], [5.987, 4.513, 18.575], [2.618, 7.709, 24.259], [5.062, 4.197, 24.305], [1.247, 4.208, 22.786], [2.57, 6.01, 20.172], [5.233, 6.289, 13.531], [10.631, 5.956, 22.492], [1.442, 9.864, 16.217], [2.654, 9.454, 22.297], [9.317, 8.251, 19.715], [1.736, 9.3, 18.48], [9.822, 2.349, 19.936], [7.902, 9.456, 22.292], [2.721, 9.707, 20.137], [10.629, 9.458, 22.486], [1.858, 3.884, 15.964], [2.657, 5.959, 22.304], [9.16, 9.457, 23.874], [3.91, 2.449, 23.882], [1.311, 2.37, 20.071], [3.701, 7.748, 20.469], [7.904, 5.964, 22.288], [7.916, 2.374, 19.888], [5.061, 11.199, 24.308], [1.684, 6.185, 18.166], [10.307, 11.207, 24.3], [9.157, 2.457, 23.871], [7.901, 2.457, 22.286], [5.62, 2.565, 18.887], [6.658, 7.818, 20.623], [10.63, 2.46, 22.487], [5.374, 2.45, 22.486], [9.196, 4.345, 16.081], [1.571, 3.128, 18.24], [5.379, 5.953, 22.494], [3.91, 9.449, 23.883], [1.554, 4.302, 20.675], [7.199, 7.539, 16.501], [9.157, 5.956, 23.874], [10.837, 7.814, 18.554], [6.492, 11.203, 22.775], [4.395, 5.504, 19.312], [0.819, 10.086, 14.458], [1.263, 7.547, 20.511], [2.654, 2.462, 22.298], [5.378, 9.45, 22.492], [6.879, 8.931, 18.252], [7.867, 7.708, 24.253], [4.601, 9.743, 19.176], [1.248, 7.707, 22.782], [6.496, 7.703, 22.78], [3.913, 5.95, 23.888], [4.551, 1.087, 18.153], [6.986, 11.21, 20.635], [3.542, 2.301, 16.889], [6.492, 6.515, 18.073], [1.175, 10.967, 20.76], [5.416, 8.206, 15.725], [8.092, 3.061, 17.916], [8.373, 6.549, 15.195], [3.665, 9.92, 16.496], [4.595, 5.01, 14.155], [6.792, 2.235, 13.647], [6.264, 11.076, 17.064], [3.921, 7.558, 17.534], [5.475, 3.839, 14.07], [4.0, 8.428, 16.271], [9.238, 6.486, 17.462], [6.678, 4.447, 16.58], [7.855, 3.455, 16.442], [4.106, 5.423, 15.588], [7.997, 9.431, 16.235], [9.462, 5.882, 16.055], [7.43, 10.208, 17.419], [7.995, 6.138, 20.453], [2.043, 2.658, 16.862], [10.869, 6.087, 15.522], [8.375, 10.799, 18.468], [1.263, 1.397, 16.495], [2.74, 7.924, 15.489]]}, "run_times": ["melt and quench of 2 cells with the learned potential PET-MAD, 64 runs (168 atoms): 2,181 to 4,657 s each on 4 vCPUs (AMD EPYC, Intel Xeon).", "r²SCAN relaxation, 128 runs (168 atoms): 106 to 568 s each on 16 vCPUs (AMD EPYC, Intel Xeon).", "HSE06 single point, 4 runs (168 atoms): 390 to 736 s each on 16 vCPUs (AMD EPYC, Intel Xeon)."]}